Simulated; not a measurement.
{"material": "Mo₂C on AlSb(001)", "family": "semiconductors under one contact", "design": {"semiconductor": "AlSb", "face": "(001)", "contact": "Mo2C"}, "name": "Mo₂C on AlSb(001)", "semiconductor": "AlSb", "semiconductor_face": "(001)", "contact": "Mo2C", "contact_structure": "ζ-Fe₂N type", "contact_space_group": "Pbcn", "spin": "none, so any magnetic order is left out", "terminating_element": null, "segregated_element": null, "method": "Periodic cells of alternating semiconductor and contact, each with two interfaces and its own orientation of the contact, which takes the strain. The learned potential PET-MAD chose each cell's endings and arrangement. Our DFT code then relaxed all but the semiconductor's middle in r²SCAN (PAW, 480 eV). A barrier joins r²SCAN's Fermi level to the bulk's HSE06 band edges through the electrostatic potential in that middle, with spin–orbit coupling in the valence edge. It and the interface energy are means of the cell's two interfaces. The interface energy is against the bulk semiconductor and the strained contact, whose strain energy is the learned potential's, at the chemical potentials given, which are in the middle of any range that is left free, and against the pure element for any added atoms. That with no reservoir has each cell at the potentials that favour it least, of those that the two crystals allow. A relaxation has settled once its forces are under 0.12 eV/Å and the next step promises under 0.03 eV, or once they are under 0.35 eV/Å and two steps have gained under 0.03 eV.", "check_against_measurements": {"summary": "The calculated electron barriers were compared with 84 published values, for cleanly laid metals and a few silicides on 16 semiconductors, and their difference between two semiconductors under one contact was 0.42 eV off (root mean square), or 0.38 eV without two partly finished cases. Diamond, SiC, GaN and ZnO were then set aside, as their barriers had been 0.6 to 1.2 eV off in separate checks of changing the contact, and on the other eleven it was 0.30 eV off, against 0.58 eV for predicting none, with barriers that were 0.16 eV too low on average, and nearly 0.4 eV on ZnS, ZnTe and CdTe. The difference between two contacts on one III–V crystal was worse than predicting none, and so was that between two nitrides or other such compounds on Si or Ge. On Ge, counting a later comparison, six of the seven contacts that were calculated under 0.35 eV measure 0.49 to 0.60. The ordered alloys, InAs, GaSb, AlSb, AlP, BP, BAs, BeTe, CdSe, the polar faces of CdS, compound contacts on any of these but Si and Ge, hole barriers, interface energies and the effect of changing the face are unchecked.", "properties": {"electron barrier": {"bar": "missed, with an error in a change of 0.42 eV, against a bar of 0.40 and 1.50 for predicting no change, once two partly finished cases are counted", "least_change_taken_as_resolved": "0.45 eV"}}, "failed": {"a barrier's change between two contacts on one III–V crystal": "an error in a change of 0.22 eV, against a bar of 0.40 and 0.17 for predicting no change", "a barrier's change between two nitrides or other such compounds on Si or Ge": "an error in a change of 0.36 eV, against a bar of 0.40 and 0.26 for predicting no change"}}, "notes": ["with one cell, the barrier is that of the arrangement found, and another search could give a different one", "every interface is clean and at 0 K; the search lets the outer 3 to 4 Å of each crystal mix, which for a reactive metal can take up most or all of the contact, as that may be only 11 Å thick", "the search is short and can miss the lowest arrangement, and the barriers have no image lowering or band bending", "the k-mesh is shifted to leave out the zone's centre, so states at a band's very edge aren't sampled; a negative barrier means that the Fermi level lies in the band, and its size is rough", "VASP supplied the band edges' small steps from the k-mesh to the true extrema, and the spin–orbit shift"], "electron_barrier_eV": 0.86, "hole_barrier_eV": 0.71, "hse06_band_gap_eV": 1.57, "interface_energy_J_per_m2": 1.39, "interface_energy_with_no_reservoir_J_per_m2": 1.53, "values_are": "means over the cells", "cells_without_a_result": 0, "barrier_standard_error_eV": 0.14, "barrier_standard_error_is": "from the 0.14 eV by which such a contact's cells usually scatter", "chemical_potentials_against_the_elements_eV": {"Al": -0.27, "Sb": -0.27, "Mo": -0.13, "C": -0.26}, "cells": [{"contact_face": "(001)", "contact_strains_percent": [2.1, -1.9], "area_angstrom2": 114.6, "formula": "C40Al51Mo89Sb48", "electron_barrier_eV": 0.86, "hole_barrier_eV": 0.71, "interface_energy_J_per_m2": 1.39, "depth_of_the_deepest_atom_whose_bonding_differs_from_the_bulks_angstrom": 4.5, "k_mesh": [4, 2, 1], "largest_force_eV_per_angstrom": 0.112, "relaxation_settled": true, "thickest_mixed_layer_angstrom": 0.3, "contact_atoms": 129, "contact_atoms_over_3.6_angstrom_from_the_semiconductors": 84, "structure_from_the_learned_potential": {"lattice_angstrom": [[4.37, 4.37, 0.0], [-13.11, 13.11, 0.0], [-2.86, -0.832, 38.552]], "species": ["Mo", "Mo", "Mo", "Mo", "Mo", "Mo", "Mo", "Mo", "C", "C", "C", "C", "C", "C", "C", "C", "Mo", "Mo", "Mo", "Mo", "Mo", "Mo", "Mo", "Mo", "Mo", "Mo", "Mo", "Mo", "Mo", "Mo", "Mo", "Mo", "Al", "Al", "Sb", "Sb", "Al", "Al", "Al", "Sb", "Al", "Sb", "Sb", "Sb", "Al", "Al", "Sb", "Sb", "Sb", "Sb", "Sb", "Sb", "Al", "Al", "Al", "Al", "Al", "Al", "Sb", "Sb", "Sb", "Sb", "Sb", "Sb", "Al", "Al", "Al", "Al", "Al", "Al", "Sb", "Sb", "Sb", "Sb", "Sb", "Sb", "Al", "Al", "Al", "Al", "Al", "Al", "Sb", "Sb", "Sb", "Sb", "Sb", "Sb", "Al", "Al", "Al", "Al", "Al", "Al", "Sb", "Sb", "Sb", "Sb", "Sb", "Sb", "Al", "Al", "Al", "Al", "Al", "Al", "Sb", "Sb", "Sb", "Sb", "Sb", "Sb", "Al", "Al", "Al", "Al", "Al", "Al", "Sb", "Sb", "Sb", "Sb", "Sb", "Sb", "Mo", "Al", "Al", "Al", "Al", "Al", "Al", "Al", "Mo", "Mo", "Mo", "Mo", "Mo", "Mo", "Mo", "Mo", "C", "C", "C", "C", "C", "C", "C", "C", "Mo", "Mo", "Mo", "Mo", "Mo", "Mo", "Mo", "Mo", "Mo", "Mo", "Mo", "Mo", "Mo", "Mo", "Mo", "Mo", "C", "C", "C", "C", "C", "C", "C", "C", "Mo", "Mo", "Mo", "Mo", "Mo", "Mo", "Mo", "Mo", "Mo", "Mo", "Mo", "Mo", "Mo", "Mo", "Mo", "Mo", "C", "C", "C", "C", "C", "C", "C", "C", "Mo", "Mo", "Mo", "Mo", "Mo", "Mo", "Mo", "Mo", "Mo", "Mo", "Mo", "Mo", "Mo", "Mo", "Mo", "Mo", "C", "C", "C", "C", "C", "C", "C", "C", "Mo", "Mo", "Mo", "Mo", "Mo", "Mo", "Mo", "Mo"], "cartesian_positions_angstrom": [[-6.249, 12.329, -17.039], [-2.977, 9.037, -17.033], [-1.955, 3.617, -17.028], [-8.517, 10.162, -17.032], [-5.182, 6.927, -17.012], [-9.577, 15.552, -17.0], [-11.751, 13.469, -16.989], [0.304, 5.783, -16.994], [3.77, 4.361, -16.182], [-2.746, 10.958, -16.181], [-6.585, 10.397, -16.187], [-0.032, 3.844, -16.165], [-6.061, 14.237, -16.089], [-3.258, 7.145, -16.064], [0.523, 7.72, -16.064], [-9.869, 13.654, -16.023], [-0.377, 1.906, -15.347], [-4.669, 10.643, -15.328], [-6.891, 8.497, -15.272], [1.87, 4.04, -15.252], [-7.948, 13.889, -15.192], [-3.546, 5.257, -15.176], [-1.362, 7.443, -15.169], [-10.169, 11.75, -15.158], [-5.068, 13.315, -14.55], [1.474, 6.738, -14.536], [-8.422, 16.646, -14.555], [-7.437, 11.298, -14.57], [-1.842, 10.145, -14.559], [-4.222, 8.11, -14.537], [-0.88, 4.746, -14.548], [-10.721, 14.627, -14.397], [3.032, 4.965, -12.983], [-5.992, 9.695, -12.982], [0.34, 2.944, -12.895], [-3.542, 11.6, -12.842], [-2.399, 8.478, -12.668], [-2.618, 4.191, -12.644], [-11.132, 12.67, -12.596], [-0.396, 6.564, -12.556], [-6.776, 12.852, -12.58], [-9.183, 10.789, -12.541], [-8.613, 14.82, -12.53], [-4.392, 6.291, -12.501], [-10.852, 15.228, -11.186], [-2.33, 6.482, -10.624], [2.306, 4.604, -10.213], [-6.514, 9.5, -10.189], [-2.258, 9.02, -9.952], [-6.523, 12.416, -9.948], [-2.193, 3.964, -9.935], [-11.0, 12.954, -9.896], [-8.682, 8.77, -8.601], [0.091, 4.382, -8.588], [-4.471, 8.874, -8.502], [-8.718, 13.022, -8.502], [-0.027, 8.743, -8.461], [4.3, 4.38, -8.448], [-8.766, 10.877, -6.942], [-8.745, 15.254, -6.979], [-4.387, 6.62, -6.991], [-4.332, 11.011, -6.934], [0.027, 2.224, -6.959], [-0.016, 6.531, -6.965], [-2.185, 10.925, -5.408], [-6.555, 10.925, -5.408], [2.185, 6.555, -5.408], [-2.185, 6.555, -5.408], [-6.555, 15.295, -5.408], [2.185, 2.185, -5.408], [-6.555, 8.74, -3.863], [-6.555, 13.11, -3.863], [-2.185, 4.37, -3.863], [-2.185, 8.74, -3.863], [-10.925, 13.11, -3.863], [2.185, 4.37, -3.863], [0.0, 8.74, -2.318], [-4.37, 8.74, -2.318], [-8.74, 17.48, -2.318], [0.0, 4.37, -2.318], [-4.37, 13.11, -2.318], [-8.74, 13.11, -2.318], [-4.37, 6.555, -0.772], [-4.37, 10.925, -0.772], [0.0, 2.185, -0.772], [0.0, 6.555, -0.772], [-8.74, 10.925, -0.772], [-8.74, 15.295, -0.772], [2.185, 6.555, 0.772], [-2.185, 6.555, 0.772], [-6.555, 15.295, 0.772], [2.185, 2.185, 0.772], [-2.185, 10.925, 0.772], [-6.555, 10.925, 0.772], [-2.185, 4.37, 2.318], [-2.185, 8.74, 2.318], [-10.925, 13.11, 2.318], [2.185, 4.37, 2.318], [-6.555, 8.74, 2.318], [-6.555, 13.11, 2.318], [-8.74, 17.48, 3.863], [0.0, 4.37, 3.863], [-4.37, 13.11, 3.863], [-8.74, 13.11, 3.863], [0.0, 8.74, 3.863], [-4.37, 8.74, 3.863], [0.0, 2.185, 5.408], [0.0, 6.555, 5.408], [-8.74, 10.925, 5.408], [-8.74, 15.295, 5.408], [-4.37, 6.555, 5.408], [-4.37, 10.925, 5.408], [-6.537, 15.342, 6.914], [2.154, 2.193, 6.902], [-2.206, 10.906, 6.905], [-6.549, 10.952, 7.046], [2.175, 6.502, 7.0], [-2.162, 6.521, 6.923], [-10.86, 13.159, 8.48], [-6.27, 13.226, 8.509], [-2.087, 8.73, 8.487], [-6.41, 8.669, 8.5], [1.993, 4.276, 8.528], [-2.266, 4.362, 8.508], [-6.671, 10.979, 10.287], [-8.545, 8.619, 10.327], [-0.011, 4.622, 10.386], [-11.835, 11.738, 10.517], [-1.8, 2.083, 10.521], [-5.024, 5.436, 10.495], [-3.499, 7.737, 10.519], [-9.702, 14.502, 10.492], [2.899, 3.862, 11.159], [-5.971, 8.152, 11.133], [-6.997, 13.59, 11.15], [-0.389, 7.16, 11.205], [-2.587, 4.965, 11.156], [-9.098, 11.432, 11.179], [0.735, 1.664, 11.164], [-3.731, 10.344, 11.203], [-5.687, 10.108, 11.889], [0.971, 3.576, 11.931], [-2.33, 6.857, 11.971], [-8.891, 13.383, 11.978], [-2.849, 3.044, 11.973], [-12.688, 12.863, 11.99], [-9.473, 9.569, 11.961], [-6.176, 6.268, 11.983], [-7.565, 9.864, 12.85], [-5.357, 12.025, 12.792], [-0.919, 3.355, 12.856], [1.232, 5.499, 12.847], [-2.054, 8.755, 12.866], [-10.783, 13.171, 12.874], [-4.268, 6.615, 12.968], [-8.568, 15.309, 12.972], [-4.808, 9.259, 13.651], [-1.496, 6.007, 13.708], [1.776, 2.715, 13.691], [-8.078, 12.522, 13.707], [-0.444, 0.59, 13.7], [-3.709, 3.852, 13.717], [-10.303, 10.382, 13.728], [-7.025, 7.11, 13.716], [-6.708, 9.018, 14.589], [-9.98, 12.296, 14.617], [-0.13, 2.483, 14.606], [-3.394, 5.734, 14.645], [-2.913, 9.581, 14.609], [-6.157, 12.831, 14.588], [-9.46, 16.172, 14.639], [0.405, 6.318, 14.613], [-3.184, 7.665, 15.48], [-6.451, 10.917, 15.452], [-9.734, 14.213, 15.476], [0.117, 4.387, 15.472], [-5.355, 5.456, 15.469], [-8.632, 8.73, 15.472], [-11.902, 12.022, 15.489], [-2.062, 2.198, 15.475], [-5.875, 8.198, 16.311], [-9.152, 11.481, 16.333], [0.68, 1.649, 16.332], [-2.577, 4.933, 16.349], [-3.704, 10.417, 16.336], [-6.989, 13.681, 16.315], [2.853, 3.872, 16.349], [-0.429, 7.134, 16.336], [-5.627, 10.105, 17.19], [-8.907, 13.396, 17.203], [0.932, 3.556, 17.205], [-2.35, 6.851, 17.215], [-6.156, 6.281, 17.203], [-9.453, 9.56, 17.199], [-12.717, 12.839, 17.224], [-2.89, 3.009, 17.209], [-2.031, 8.759, 18.108], [-5.338, 12.03, 18.073], [-8.604, 15.307, 18.106], [1.223, 5.478, 18.09], [-4.246, 6.601, 18.108], [-7.527, 9.858, 18.075], [-10.805, 13.157, 18.103], [-0.967, 3.302, 18.086], [-4.778, 9.282, 18.912], [-8.086, 12.561, 18.93], [1.767, 2.723, 18.929], [-1.525, 6.009, 18.938], [-6.99, 7.113, 18.925], [-10.29, 10.405, 18.913], [-0.448, 0.549, 18.946], [-3.726, 3.858, 18.923], [-6.685, 9.033, 19.791], [-10.004, 12.316, 19.821], [-0.137, 2.465, 19.81], [-3.424, 5.772, 19.836], [-2.862, 9.584, 19.827], [-6.161, 12.867, 19.793], [-9.431, 16.123, 19.842], [0.397, 6.315, 19.804], [-3.166, 7.685, 20.742], [-6.441, 10.944, 20.675], [-9.752, 14.216, 20.745], [0.102, 4.379, 20.673], [-5.325, 5.473, 20.747], [-8.615, 8.747, 20.661], [-11.903, 12.004, 20.767], [-2.066, 2.186, 20.69]]}, "structure_relaxed_in_r2scan": {"lattice_angstrom": [[4.37, 4.37, 0.0], [-13.11, 13.11, 0.0], [-2.859, -0.822, 38.554]], "species": ["Mo", "Mo", "Mo", "Mo", "Mo", "Mo", "Mo", "Mo", "C", "C", "C", "C", "C", "C", "C", "C", "Mo", "Mo", "Mo", "Mo", "Mo", "Mo", "Mo", "Mo", "Mo", "Mo", "Mo", "Mo", "Mo", "Mo", "Mo", "Mo", "Al", "Al", "Sb", "Sb", "Al", "Al", "Al", "Sb", "Al", "Sb", "Sb", "Sb", "Al", "Al", "Sb", "Sb", "Sb", "Sb", "Sb", "Sb", "Al", "Al", "Al", "Al", "Al", "Al", "Sb", "Sb", "Sb", "Sb", "Sb", "Sb", "Al", "Al", "Al", "Al", "Al", "Al", "Sb", "Sb", "Sb", "Sb", "Sb", "Sb", "Al", "Al", "Al", "Al", "Al", "Al", "Sb", "Sb", "Sb", "Sb", "Sb", "Sb", "Al", "Al", "Al", "Al", "Al", "Al", "Sb", "Sb", "Sb", "Sb", "Sb", "Sb", "Al", "Al", "Al", "Al", "Al", "Al", "Sb", "Sb", "Sb", "Sb", "Sb", "Sb", "Al", "Al", "Al", "Al", "Al", "Al", "Sb", "Sb", "Sb", "Sb", "Sb", "Sb", "Mo", "Al", "Al", "Al", "Al", "Al", "Al", "Al", "Mo", "Mo", "Mo", "Mo", "Mo", "Mo", "Mo", "Mo", "C", "C", "C", "C", "C", "C", "C", "C", "Mo", "Mo", "Mo", "Mo", "Mo", "Mo", "Mo", "Mo", "Mo", "Mo", "Mo", "Mo", "Mo", "Mo", "Mo", "Mo", "C", "C", "C", "C", "C", "C", "C", "C", "Mo", "Mo", "Mo", "Mo", "Mo", "Mo", "Mo", "Mo", "Mo", "Mo", "Mo", "Mo", "Mo", "Mo", "Mo", "Mo", "C", "C", "C", "C", "C", "C", "C", "C", "Mo", "Mo", "Mo", "Mo", "Mo", "Mo", "Mo", "Mo", "Mo", "Mo", "Mo", "Mo", "Mo", "Mo", "Mo", "Mo", "C", "C", "C", "C", "C", "C", "C", "C", "Mo", "Mo", "Mo", "Mo", "Mo", "Mo", "Mo", "Mo"], "cartesian_positions_angstrom": [[-6.233, 12.334, -17.033], [-2.96, 9.044, -17.043], [-1.942, 3.619, -17.023], [-8.496, 10.176, -17.041], [-5.182, 6.914, -17.036], [-9.538, 15.567, -17.001], [-11.743, 13.471, -16.989], [0.291, 5.776, -17.012], [3.789, 4.381, -16.16], [-2.732, 10.961, -16.173], [-6.566, 10.398, -16.181], [-0.013, 3.85, -16.159], [-6.055, 14.25, -16.103], [-3.275, 7.148, -16.087], [0.53, 7.704, -16.08], [-9.855, 13.653, -16.045], [-0.32, 1.925, -15.334], [-4.646, 10.652, -15.327], [-6.866, 8.502, -15.277], [1.892, 4.08, -15.257], [-7.941, 13.899, -15.19], [-3.574, 5.253, -15.189], [-1.358, 7.405, -15.196], [-10.15, 11.753, -15.152], [-5.051, 13.348, -14.578], [1.447, 6.73, -14.551], [-8.403, 16.642, -14.559], [-7.431, 11.319, -14.596], [-1.822, 10.118, -14.568], [-4.211, 8.103, -14.557], [-0.894, 4.732, -14.55], [-10.694, 14.639, -14.441], [3.07, 5.027, -13.001], [-5.957, 9.727, -13.006], [0.413, 2.946, -12.897], [-3.55, 11.587, -12.883], [-2.46, 8.531, -12.647], [-2.574, 4.119, -12.635], [-11.125, 12.729, -12.609], [-0.427, 6.565, -12.591], [-6.677, 12.784, -12.578], [-9.191, 10.786, -12.556], [-8.626, 14.788, -12.558], [-4.364, 6.291, -12.542], [-10.838, 15.262, -11.126], [-2.334, 6.506, -10.612], [2.326, 4.642, -10.202], [-6.515, 9.496, -10.181], [-2.28, 9.036, -9.932], [-6.527, 12.394, -9.934], [-2.188, 3.997, -9.918], [-11.028, 12.942, -9.905], [-8.667, 8.75, -8.603], [0.125, 4.354, -8.589], [-4.486, 8.848, -8.479], [-8.745, 13.026, -8.51], [-0.039, 8.723, -8.458], [4.294, 4.388, -8.428], [-8.766, 10.871, -6.943], [-8.746, 15.249, -6.971], [-4.395, 6.599, -6.976], [-4.337, 10.996, -6.921], [0.023, 2.22, -6.934], [-0.012, 6.512, -6.96], [-2.185, 10.925, -5.408], [-6.555, 10.925, -5.408], [2.185, 6.555, -5.408], [-2.185, 6.555, -5.408], [-6.555, 15.295, -5.408], [2.185, 2.185, -5.408], [-6.555, 8.74, -3.863], [-6.555, 13.11, -3.863], [-2.185, 4.37, -3.863], [-2.185, 8.74, -3.863], [-10.925, 13.11, -3.863], [2.185, 4.37, -3.863], [0.0, 8.74, -2.318], [-4.37, 8.74, -2.318], [-8.74, 17.48, -2.318], [0.0, 4.37, -2.318], [-4.37, 13.11, -2.318], [-8.74, 13.11, -2.318], [-4.37, 6.555, -0.772], [-4.37, 10.925, -0.772], [0.0, 2.185, -0.772], [0.0, 6.555, -0.772], [-8.74, 10.925, -0.772], [-8.74, 15.295, -0.772], [2.185, 6.555, 0.772], [-2.185, 6.555, 0.772], [-6.555, 15.295, 0.772], [2.185, 2.185, 0.772], [-2.185, 10.925, 0.772], [-6.555, 10.925, 0.772], [-2.185, 4.37, 2.318], [-2.185, 8.74, 2.318], [-10.925, 13.11, 2.318], [2.185, 4.37, 2.318], [-6.555, 8.74, 2.318], [-6.555, 13.11, 2.318], [-8.74, 17.48, 3.863], [0.0, 4.37, 3.863], [-4.37, 13.11, 3.863], [-8.74, 13.11, 3.863], [0.0, 8.74, 3.863], [-4.37, 8.74, 3.863], [0.0, 2.185, 5.408], [0.0, 6.555, 5.408], [-8.74, 10.925, 5.408], [-8.74, 15.295, 5.408], [-4.37, 6.555, 5.408], [-4.37, 10.925, 5.408], [-6.53, 15.277, 6.91], [2.159, 2.14, 6.917], [-2.202, 11.034, 6.928], [-6.562, 10.956, 7.051], [2.176, 6.483, 7.023], [-2.178, 6.559, 6.942], [-10.757, 13.076, 8.47], [-6.273, 13.178, 8.557], [-2.145, 8.821, 8.454], [-5.904, 8.781, 8.481], [2.008, 4.231, 8.532], [-2.368, 4.351, 8.49], [-6.772, 10.922, 10.247], [-8.459, 8.593, 10.285], [-0.032, 4.56, 10.335], [-11.903, 11.75, 10.478], [-1.872, 2.099, 10.496], [-5.037, 5.402, 10.478], [-3.458, 7.683, 10.509], [-9.749, 14.513, 10.492], [2.891, 3.871, 11.2], [-5.947, 8.143, 11.157], [-7.045, 13.609, 11.179], [-0.344, 7.131, 11.217], [-2.591, 4.974, 11.191], [-9.116, 11.399, 11.171], [0.679, 1.711, 11.208], [-3.788, 10.327, 11.193], [-5.732, 10.138, 11.853], [0.942, 3.614, 11.959], [-2.31, 6.865, 11.974], [-8.957, 13.374, 11.958], [-2.837, 3.046, 12.014], [-12.685, 12.868, 11.97], [-9.485, 9.532, 11.918], [-6.205, 6.246, 11.934], [-7.578, 9.856, 12.858], [-5.341, 12.018, 12.794], [-0.947, 3.346, 12.897], [1.241, 5.484, 12.882], [-2.035, 8.746, 12.881], [-10.818, 13.188, 12.9], [-4.285, 6.617, 12.958], [-8.582, 15.303, 12.961], [-4.825, 9.258, 13.634], [-1.502, 6.035, 13.72], [1.753, 2.725, 13.703], [-8.105, 12.536, 13.691], [-0.43, 0.573, 13.714], [-3.717, 3.844, 13.725], [-10.305, 10.377, 13.702], [-7.039, 7.088, 13.683], [-6.697, 9.015, 14.562], [-9.973, 12.297, 14.599], [-0.123, 2.491, 14.617], [-3.392, 5.751, 14.63], [-2.916, 9.585, 14.587], [-6.165, 12.842, 14.558], [-9.448, 16.172, 14.627], [0.409, 6.324, 14.618], [-3.184, 7.668, 15.478], [-6.449, 10.928, 15.422], [-9.721, 14.214, 15.464], [0.134, 4.402, 15.48], [-5.355, 5.476, 15.443], [-8.634, 8.726, 15.444], [-11.896, 12.02, 15.478], [-2.051, 2.21, 15.47], [-5.88, 8.208, 16.299], [-9.146, 11.481, 16.316], [0.686, 1.656, 16.336], [-2.56, 4.95, 16.334], [-3.7, 10.432, 16.319], [-6.98, 13.685, 16.291], [2.867, 3.875, 16.339], [-0.423, 7.146, 16.329], [-5.63, 10.107, 17.174], [-8.91, 13.385, 17.196], [0.932, 3.559, 17.214], [-2.354, 6.847, 17.211], [-6.163, 6.282, 17.192], [-9.454, 9.55, 17.178], [-12.723, 12.831, 17.22], [-2.892, 3.016, 17.208], [-2.023, 8.767, 18.103], [-5.337, 12.033, 18.071], [-8.585, 15.306, 18.115], [1.243, 5.488, 18.101], [-4.25, 6.604, 18.109], [-7.522, 9.876, 18.075], [-10.803, 13.161, 18.109], [-0.962, 3.318, 18.102], [-4.774, 9.294, 18.901], [-8.065, 12.568, 18.921], [1.781, 2.74, 18.93], [-1.505, 6.025, 18.939], [-6.984, 7.128, 18.917], [-10.252, 10.416, 18.909], [-0.432, 0.561, 18.947], [-3.715, 3.862, 18.926], [-6.676, 9.051, 19.795], [-9.977, 12.334, 19.832], [-0.117, 2.473, 19.825], [-3.412, 5.786, 19.836], [-2.852, 9.598, 19.822], [-6.151, 12.883, 19.802], [-9.407, 16.142, 19.848], [0.412, 6.327, 19.817], [-3.163, 7.688, 20.716], [-6.432, 10.952, 20.664], [-9.745, 14.225, 20.722], [0.112, 4.39, 20.668], [-5.324, 5.479, 20.721], [-8.606, 8.751, 20.646], [-11.889, 12.013, 20.742], [-2.049, 2.196, 20.678]]}}], "notes_on_the_results": {"notes": ["the search could add or remove atoms at the chemical potentials given, as if from a reservoir, and the interface energy includes what that gained; had the two crystals been their only source, with pure elements left over, the same cells would give 1.53 J/m², or less if those elements reacted in turn"]}, "run_times": ["structure search with the learned potential PET-MAD, 4 runs (208 to 252 atoms): 779 to 1,994 s each on 16 vCPUs (AMD EPYC).", "r²SCAN relaxation in our DFT code (228 atoms): 658 s on 60 vCPUs (AMD EPYC).", "r²SCAN single point in our DFT code (228 atoms): 318 s on 60 vCPUs (AMD EPYC)."]}